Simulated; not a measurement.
{"property": "formation energy and charge levels of a defect in a 2D semiconductor or insulator", "host": "monolayer GaTe (GaSe type)", "formula": "GaTe", "defect": "Si on a site of Te", "symbol": "Si_Te", "series": ["Atoms on a site of Te, in monolayer GaTe, with what is put in changing", "Monolayers with Si on the site of an anion, with the host changing"], "method": "Plane-wave PAW DFT in our DFT code, on a free-standing monolayer that repeats only in its plane, with no symmetry and no vibrations. r²SCAN+rVV10 made 75 rough relaxations in a cell of 36 sites at one k-point, from different sites, remade bonds, random moves and net spins, and from the lowest neutral shapes among 120 relaxations in a learned potential. The search had no starts from the learned potential PET-MAD. In 3,051 other cases its starts gave a neutral form over 0.1 eV (4% of a typical gap) below the other first starts' in 1.0%, and such a form of another defect in 2.4%. That test covered only neutral states. r²SCAN+rVV10 relaxed the lowest few at each charge in the main cell of 144 sites at Γ, and HSE06, which has no dispersion here, relaxed the lowest few of those, and each charge's shape at the next. r²SCAN+rVV10 also tried HSE06's lowest. rev-vdW-DF2 relaxed only r²SCAN+rVV10's lowest, or failing that HSE06's. Each of these three functionals has its own lattice, which is held. Forces were brought under 0.025 eV/Å. The charges from −2 to +2 were tried. The screened hybrid is a single point on HSE06's structure. It is r²SCAN with a share of exact exchange that follows the sheet's calculated screening, from 11% at short range to 100% at long range. Spin–orbit coupling is only in the values that name it, which are single points with any moment along the normal. Each listed charge's lowest state in the main cell was tested by our DFT code's search for lower electronic states. A charged cell is corrected to a lone defect by our own form of the dielectric-slab correction (after Komsa and others, Phys. Rev. X 4, 031044), with r²SCAN+rVV10's static polarisabilities and the far atoms' potentials.", "lab_check_and_known_error": "This kind missed its lab check for levels, sites and ionisation energies, and passed it for the type of doping. The levels were measured by tunnelling in Mo and W dichalcogenides on substrates, while these sheets are free, and are themselves uncertain by 0.1 to 0.35 eV. With spin–orbit shifts added, HSE06's one-electron levels missed 21 measured depths by 0.30 eV on average (14% of the gap, against a mark of 10%), mostly by being shallower, and ordered 87% of clearly different pairs rightly. Its charge transition levels missed 12 by 0.29 eV (15%), the screened hybrid's by 0.27 (14%), and both ordered only 55% rightly. HSE06 had the measured type of doping in 24 of 26 cases, and the site, shape or spin in 10 of 14, some of them measured on thicker crystals, and two hosts' ionisation energies missed by 3% on average. Before doubtful measurements were set aside those were 25 of 29, 10 of 15 and, for three hosts, 6%. No formation energy was checked against a measurement. In r²SCAN+rVV10, and mostly in Mo and W dichalcogenides, a cell about twice as large moved formation energies and levels by 0.02 eV on average (under 1% of the mean energy or gap), though a shallow carrier's can move by 0.2. In that functional VASP repeated 49 formation energies to 0.02 eV on average (0.7% of their mean size), and 99 levels to under 0.01 eV (0.3% of the gap). In 59 cases from across this kind, a search with three times the starts found an HSE06 state that was over 0.1 eV lower (4% of a typical gap) at 10 of 195 charges, by up to 0.85 eV, though at none in a Mo or W dichalcogenide.", "definitions": "A defect counts as named while its guests stay near their sites and no other atom leaves its own by most of a bond. Other defects of the same atoms, such as swaps, weren't searched in full. Charge transition levels are thermodynamic, between the lowest shapes and spins found at each charge, and include the weakly screened energy of charging a sheet in vacuum. Of the band gaps, only the screened hybrid's and G₀W₀'s have that energy too, so a level just beyond another method's edge (a negative depth) can be inside a free sheet's gap. The screened hybrid's depths can be a few tenths of an eV too large, as its gap is mostly wider than G₀W₀'s and lacks spin–orbit coupling. A substrate or a dielectric would narrow the gap, and make donors and acceptors shallower. A carrier spreads over the cell if its mean weight on the outer half of the atoms is over 60% of that on all. A charge that is only such a carrier isn't counted, and a method that doesn't hold a charge has no value for its levels. A defect that is positive at mid-gap acts as a donor, and one that is negative as an acceptor, while a neutral one may still be a deep trap. There two charges are given where a level lies within 0.1 eV, and a neutral defect's spread carrier counts as given up. The screening length is 2π times the in-plane polarisability. One-electron levels are Kohn–Sham eigenvalues above that method's valence band, aligned by the far atoms with no charge correction. They're among the ten bands on either side of the last filled one, less those that spread over the cell. Without spin or spin–orbit coupling each holds two electrons. HSE06's solid reservoirs have r²SCAN+rVV10's cells, which are scaled to its own minimum unless they hold layers, chains or molecules. In a limit that is rich in one of the host's elements, the monolayer sets the other's, and no further compound is considered. A method in which the monolayer is unstable against its elements has no such limits. Heights count from the bent sheet, and nearest atoms are in Å from the defect's middle, with z along the normal. Moments are Hirshfeld's. A small v is a vacancy.", "notes": ["In HSE06 the level to the charge +2 lies well inside the valence band, and isn't listed.", "In the screened hybrid the charge +1 is stable over less than 0.15 eV, which is within the method's error.", "In the screened hybrid the charge -2 is stable over less than 0.15 eV, which is within the method's error."], "host_values": {"lattice_constants_Å": {"HSE06": [4.091], "r²SCAN+rVV10": [4.064], "rev-vdW-DF2": [4.107]}, "bonds_in_HSE06_Å": {"Ga–Ga": [2.45], "Ga–Te": [2.67]}, "band_gap_eV": {"HSE06": 2.17, "screened hybrid": 2.83, "r²SCAN+rVV10": 1.85, "rev-vdW-DF2": 1.45, "r²SCAN+rVV10 with spin–orbit coupling": 1.71, "G₀W₀ from r²SCAN, on HSE06's structure": 2.87}, "valence_band_from_the_vacuum_eV": {"HSE06": -5.73, "screened hybrid": -6.09, "r²SCAN+rVV10": -5.54, "rev-vdW-DF2": -5.5, "r²SCAN+rVV10 with spin–orbit coupling": -5.41}, "static_screening_length_in_r²SCAN+rVV10_Å": 44.5, "carriers_trapped_by_the_perfect_sheet": {"about": "In the same cells and methods, the sheet with no defect was searched for a pair of holes or of electrons that traps itself, from joined atoms and broken bonds, and in HSE06 for a single carrier, from a few distortions. A positive depth means that they are lower trapped than in the band, and a negative one that the state is metastable. No barrier to trapping was calculated, and none of this was checked against a measurement.", "states": [{"carriers": "a hole", "structure_in_HSE06": "No bond is made or broken. The largest moment is 0.07 μB, on Te.", "transition": "(+1/0)", "above_the_valence_band_eV": {"HSE06": -0.29, "screened hybrid": 0.07}}]}, "formation_energy_eV_per_formula_unit": {"HSE06": -0.93, "r²SCAN+rVV10": -0.72, "rev-vdW-DF2": -0.58}}, "formation_energy_when_neutral_eV": {"from diamond-structure Si and solid Te (P3_121)": {"HSE06": 2.24, "r²SCAN+rVV10": 2.26, "rev-vdW-DF2": 1.92}, "on the two limits": "They are lower bounds, since a guest's own compounds with the host's elements may form first, which can raise them by several eV.", "Ga-rich, with Si from diamond-structure Si": {"HSE06": 1.31, "r²SCAN+rVV10": 1.55, "rev-vdW-DF2": 1.34}, "Te-rich, with Si from diamond-structure Si": {"HSE06": 2.24, "r²SCAN+rVV10": 2.26, "rev-vdW-DF2": 1.92}}, "charge_with_the_Fermi_level_at_mid_gap": {"HSE06": "0", "screened hybrid": "0", "r²SCAN+rVV10": "0", "rev-vdW-DF2": "0"}, "charges_stable_within_the_gap": {"HSE06": [0, -1], "screened hybrid": [1, 0, -1, -2]}, "charge_transition_levels": [{"transition": "(+1/0)", "from_the_vacuum_eV": {"HSE06": -5.9, "screened hybrid": -5.92, "r²SCAN+rVV10": -5.81, "rev-vdW-DF2": -5.79, "r²SCAN+rVV10 with spin–orbit coupling": -5.75}, "above_the_valence_band_eV": {"HSE06": -0.17, "screened hybrid": 0.16, "r²SCAN+rVV10": -0.28, "rev-vdW-DF2": -0.29, "r²SCAN+rVV10 with spin–orbit coupling": -0.34}, "below_the_conduction_band_eV": {"HSE06": 2.34, "screened hybrid": 2.67, "r²SCAN+rVV10": 2.12, "rev-vdW-DF2": 1.74, "r²SCAN+rVV10 with spin–orbit coupling": 2.05}, "notes_on_the_results": {"caution": ["In HSE06 and the screened hybrid the perfect sheet's own level for trapped holes is deeper than this one or within 0.2 eV of it, so in this step the defect holds them little better, if at all."]}}, {"transition": "(0/-1)", "from_the_vacuum_eV": {"HSE06": -4.09, "screened hybrid": -4.26, "r²SCAN+rVV10": -4.26, "rev-vdW-DF2": -4.18, "r²SCAN+rVV10 with spin–orbit coupling": -4.25}, "above_the_valence_band_eV": {"HSE06": 1.63, "screened hybrid": 1.83, "r²SCAN+rVV10": 1.28, "rev-vdW-DF2": 1.32, "r²SCAN+rVV10 with spin–orbit coupling": 1.16}, "below_the_conduction_band_eV": {"HSE06": 0.54, "screened hybrid": 1.0, "r²SCAN+rVV10": 0.57, "rev-vdW-DF2": 0.14, "r²SCAN+rVV10 with spin–orbit coupling": 0.56}}, {"transition": "(-1/-2)", "from_the_vacuum_eV": {"HSE06": -3.29, "screened hybrid": -3.26, "r²SCAN+rVV10": -3.27, "rev-vdW-DF2": -3.59, "r²SCAN+rVV10 with spin–orbit coupling": -3.28}, "above_the_valence_band_eV": {"HSE06": 2.44, "screened hybrid": 2.83, "r²SCAN+rVV10": 2.27, "rev-vdW-DF2": 1.91, "r²SCAN+rVV10 with spin–orbit coupling": 2.13}, "below_the_conduction_band_eV": {"HSE06": -0.26, "screened hybrid": 0.0, "r²SCAN+rVV10": -0.42, "rev-vdW-DF2": -0.46, "r²SCAN+rVV10 with spin–orbit coupling": -0.42}}], "agreement_of_the_methods": "HSE06, r²SCAN+rVV10 and rev-vdW-DF2 agree on the sign of the formation energy from the elements, and span 0.34 eV, or 15% of the largest. HSE06, screened hybrid, r²SCAN+rVV10 and rev-vdW-DF2 agree on its charge at mid-gap. From the vacuum, the 4 functionals' (+1/0) levels span 0.13 eV, or 6% of HSE06's gap. From the vacuum, the 4 functionals' (0/-1) levels span 0.17 eV, or 8% of HSE06's gap. From the vacuum, the 4 functionals' (-1/-2) levels span 0.33 eV, or 15% of HSE06's gap.", "states": [{"charge": 1, "method": "HSE06", "net_spin_μB": 1, "structure": "One Si lies 1.48 Å inwards and 0.06 Å sideways from a site of Te, with 3 Ga at 2.46 Å and 1 Te at 2.62 Å.", "largest_moments_μB": ["Ga 0.16", "Ga 0.15", "Te 0.11", "Te 0.11", "Si 0.09", "Te 0.05", "Te 0.05"], "Bader_charges_e": ["Si -0.01"], "one_electron_levels_in_the_gap_eV": {"HSE06": ["0.41: down, empty, 47% on Ga, 44% on Te, 9% on Si"], "r²SCAN+rVV10 with spin–orbit coupling": ["0.06: empty"]}, "charge_correction_eV": 0.67, "nearest_atoms": ["Si 0.02 -0.01 1.07", "Ga -2.09 1.20 1.35", "Ga -0.05 -2.47 1.24", "Ga 2.11 1.27 1.24", "Te 0.05 -0.03 -1.54", "Ga -2.26 1.30 -1.24", "Ga 2.45 1.45 -1.18", "Ga -0.03 -2.85 -1.18", "Te 2.04 -3.53 2.51", "Te 4.07 0.00 2.51", "Te -4.13 -0.01 2.46", "Te -2.06 3.58 2.46", "Te 2.04 3.58 2.55", "Te -2.08 -3.56 2.55"], "next_states_found": [{"higher_by_eV": {"HSE06": 0.34}, "net_spin_μB": 1, "structure": "One Si lies 0.74 Å inwards from a site of Te, with 3 Ga at 2.39 Å."}]}, {"charge": 0, "method": "HSE06", "net_spin_μB": 0, "structure": "One Si lies 1.40 Å inwards from a site of Te, with 3 Ga at 2.44 Å and 1 Te at 2.62 Å.", "Bader_charges_e": ["Si -0.03"], "one_electron_levels_in_the_gap_eV": {"HSE06": [], "r²SCAN+rVV10 with spin–orbit coupling": []}, "nearest_atoms": ["Si 0.00 0.00 1.19", "Ga 0.00 -2.44 1.31", "Ga -2.11 1.22 1.31", "Ga 2.11 1.22 1.31", "Te 0.00 0.00 -1.43", "Ga -2.41 1.39 -1.13", "Ga 0.00 -2.79 -1.13", "Ga 2.41 1.39 -1.13", "Te 4.12 -0.02 2.55", "Te -2.04 3.58 2.55", "Te 2.08 -3.56 2.55", "Te 2.04 3.58 2.55", "Te -4.12 -0.02 2.55", "Te -2.07 -3.56 2.55"], "next_states_found": [{"higher_by_eV": {"HSE06": 0.28}, "net_spin_μB": 0, "structure": "One Si lies 0.69 Å inwards from a site of Te, with 3 Ga at 2.39 Å."}]}, {"charge": -1, "method": "HSE06", "net_spin_μB": 1, "structure": "One Si lies 0.31 Å inwards from a site of Te, with 3 Ga at 2.39 Å.", "largest_moments_μB": ["Si 0.60"], "Bader_charges_e": ["Si -0.24"], "one_electron_levels_in_the_gap_eV": {"HSE06": ["0.07 (×2): up, filled, 54% on Te, 40% on Ga, 6% on Si", "0.73: up, filled, 37% on Si, 33% on Ga, 30% on Te", "0.12 (×2): down, filled, 49% on Te, 41% on Ga, 10% on Si", "2.05: down, empty, 37% on Ga, 36% on Si, 27% on Te"], "r²SCAN+rVV10 with spin–orbit coupling": ["0.04 (×2): filled", "0.10: filled", "0.13: filled", "0.59: filled", "1.61: empty"]}, "charge_correction_eV": 0.66, "nearest_atoms": ["Si 0.00 0.00 2.21", "Ga -1.93 1.11 1.34", "Ga 1.93 1.11 1.34", "Ga 0.00 -2.23 1.34", "Ga 0.00 -2.36 -1.13", "Te 4.10 0.00 2.50", "Te -2.05 3.55 2.50", "Te 2.05 3.55 2.50", "Ga -2.05 1.18 -1.13", "Te 2.05 -3.55 2.50", "Te -4.10 0.00 2.50", "Te -2.05 -3.55 2.50", "Ga 2.05 1.18 -1.14"]}, {"charge": -2, "method": "HSE06", "net_spin_μB": 0, "structure": "One Si lies 0.22 Å outwards from a site of Te, with 3 Ga at 2.42 Å. Around a taken site of Te, Ga–Ga has closed from 4.09 to 3.46 Å (×3).", "Bader_charges_e": ["Si -0.15"], "one_electron_levels_in_the_gap_eV": {"HSE06": ["0.09 (×2): filled, 66% on Te, 33% on Ga", "0.29 (×2): filled, 43% on Te, 40% on Ga, 17% on Si", "0.95: filled, 37% on Si, 36% on Ga, 27% on Te"], "r²SCAN+rVV10 with spin–orbit coupling": ["0.07 (×2): filled", "0.10 (×2): filled", "0.21 (×2): filled", "0.33 (×2): filled", "0.83 (×2): filled"]}, "charge_correction_eV": 2.68, "nearest_atoms": ["Si 0.00 0.00 2.77", "Ga 0.00 -2.00 1.41", "Ga -1.73 1.00 1.41", "Ga 1.73 1.00 1.41", "Te 2.03 -3.53 2.50", "Te 4.07 0.00 2.50", "Te 2.04 3.52 2.50", "Te -2.04 3.52 2.50", "Te -4.07 0.00 2.50", "Te -2.03 -3.53 2.50"]}], "lowest_neutral_shapes_of_the_search": [{"method": "r²SCAN+rVV10, roughly, in the small cell", "above_the_lowest_eV": 0.0, "net_spin_μB": 0, "structure": "One Si lies 0.65 Å inwards from a site of Te, with 3 Ga at 2.37 Å."}, {"method": "r²SCAN+rVV10, roughly, in the small cell", "above_the_lowest_eV": 0.08, "net_spin_μB": 0, "structure": "One Si lies 1.42 Å inwards from a site of Te, with 3 Ga at 2.43 Å and 1 Te at 2.66 Å."}, {"method": "r²SCAN+rVV10, roughly, in the small cell", "above_the_lowest_eV": 0.67, "net_spin_μB": 2, "structure": "One Si lies 0.26 Å inwards and 0.05 Å sideways from a site of Te, with 3 Ga at 2.38 Å."}], "run_times": ["r²SCAN+rVV10 single point in our DFT code (36 atoms): 15 s on 4 vCPUs (AMD EPYC).", "r²SCAN+rVV10 rough relaxations of the search, up to eight in turn, in our DFT code, 18 runs (36 atoms): 38 to 786 s each on 4 vCPUs (AMD EPYC 9755).", "relaxations with a learned potential, and not DFT (36 atoms): 5 s on one shared H100.", "r²SCAN+rVV10 single point in our DFT code, 7 runs (144 atoms): 76 to 384 s each on 16 vCPUs (AMD EPYC, AMD EPYC 9755).", "r²SCAN+rVV10 relaxation in our DFT code, 10 runs (144 atoms): 213 to 610 s each on 16 vCPUs (AMD EPYC 9755, Intel Xeon 6975P-C).", "r²SCAN+rVV10 relaxation in our DFT code, in which at least one calculation stopped for want of memory (144 atoms): 434 s on 16 vCPUs (AMD EPYC 9755).", "r²SCAN+rVV10 relaxation in our DFT code (144 atoms): 21 s on one H100.", "HSE06 single point in our DFT code (144 atoms): 19 s on one H200.", "HSE06 relaxation in our DFT code, 16 runs (144 atoms): 15 to 54 s each on one H100.", "HSE06 search for a lower electronic state in our DFT code, 5 runs (144 atoms): 49 to 58 s each on one H100.", "r²SCAN+rVV10 search for a lower electronic state in our DFT code, in which at least one calculation stopped for want of memory (144 atoms): 468 s on 16 vCPUs (AMD EPYC 9755).", "r²SCAN+rVV10 search for a lower electronic state in our DFT code (144 atoms): 39 s on one H100.", "screened hybrid single point in our DFT code (144 atoms): 62 s on one H200.", "screened hybrid single point with a search for a lower electronic state in our DFT code, 5 runs (144 atoms): 70 to 177 s each on one H100.", "rev-vdW-DF2 single point in our DFT code (144 atoms): 58 s on 16 vCPUs (AMD EPYC).", "rev-vdW-DF2 relaxation with a search for a lower electronic state in our DFT code, 5 runs (144 atoms): 219 to 671 s each on 16 vCPUs (AMD EPYC 9755).", "r²SCAN+rVV10 spin–orbit single point in our DFT code (144 atoms): 23 s on one H200.", "r²SCAN+rVV10 spin–orbit single point with a search for a lower electronic state in our DFT code, 5 runs (144 atoms): 21 to 64 s each on one H100.", "r²SCAN+rVV10 search for a lower electronic state in our DFT code, 4 runs (144 atoms): 484 to 994 s each on 16 vCPUs (AMD EPYC 9755)."]}